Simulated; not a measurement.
{"material": "amorphous SiO₂/largely crystalline HfO₂ with an oxide layer of 75% Ge and 25% Be", "family": "dipole layers between amorphous silica and largely crystalline hafnia", "design": {"dopant": "Ge", "codopant": "Be", "share": 25}, "added_cations_1e14_per_cm2": {"Be": 1.81, "Ge": 5.44}, "method": "Learned potentials made this structure. NEP89 quenched the two films, and PET-MAD relaxed them, and then, with every mass set to 25 u, melted the middle of the stack at 5000 K, held it at 3200 K for 4.5 ps, cooled it to 1400 K in 9 ps and then to 100 K, and relaxed it. r²SCAN at 500 eV (PAW, Γ point, dipole correction) then relaxed it for up to 12 steps, towards 0.12 eV/Å. Atoms tagged 0 stayed where the potentials put them, and those tagged 2 moved as one body. The undoped stacks' and crystalline oxides' values were calculated beforehand in the DFT code, with the same PAW files. A threshold shift is the vacuum step of a blank, which is the same stack with a layer of HfO₂, less this stack's.", "check_against_measurements": "This method missed its check: for six elements, differences between mean shifts were 0.32 V off, where 0.25 was allowed and predicting no change gives 0.44. That supports a large change's direction, and not its size. The other quantities are unchecked. No measured shift was compared for Be. No measured shift was compared for Ge.", "limits": "There is no silicon channel, gate metal or fixed charge, and the layer was put at the interface by hand. The potentials have no explicit long-range electrostatics. PET-MAD's energies favour large dipoles more than r²SCAN's do, so it probably exaggerates differences between layers. The slab's free faces can set its gap. The melt's height is fixed by an assumed volume for each oxide, which the added thickness mostly repeats.", "note": "This is one small glass. Its step scatters from glass to glass by 0.6 to 1.2 V, depending on the layer, so only the mean of many is a prediction. A state's shares are as the DFT code divides it among the atoms, and another division would give other shares.", "zero_of_the_shifts": "The blank only adds HfO₂ to HfO₂, which should shift nothing, yet its vacuum step lies 0.26 ± 0.05 V from that of the stack with no layer, for an unknown cause. So the zero of these shifts is unsure by about that much, and those from the blank were mostly more negative than the measured ones. This layer's mean shift is negative from the blank and positive from the stack with no layer, so the calculation doesn't show which way it moves a threshold.", "threshold_shift_of_all_cells_V": {"mean": -0.013, "standard_error": 0.083, "cells": 125, "mean_from_the_stack_with_no_layer": 0.26}, "r2SCAN": {"vacuum_step_hafnia_less_silica_eV": -1.486, "slab_gap_eV": 3.904, "highest_filled_state_shares": {"Si": 0.01, "O": 0.95, "Hf": 0.03, "Ge": 0.01, "Be": 0.01}, "lowest_empty_state_shares": {"Si": 0.01, "O": 0.54, "Hf": 0.21, "Ge": 0.24, "Be": 0.0}, "threshold_shift_V": 0.091, "largest_force_left_eV_per_angstrom": 0.119, "dopants": {"Be": {"effective_coordination_number": 2.68, "oxygen_bond_angstrom": 1.515, "share_of_its_oxygens_on_Si": 0.5, "share_of_its_oxygens_on_Hf": 0.5}, "Ge": {"effective_coordination_number": 4.16, "oxygen_bond_angstrom": 1.788, "share_of_its_oxygens_on_Si": 0.24, "share_of_its_oxygens_on_Hf": 0.76}}, "Si_O_Si_bridges": 42, "oxygens_on_one_Si": 12, "O_O_bonds": 0}, "structure_from_the_learned_potentials": {"cell_angstrom": [10.5, 10.5, 29.0], "elements": "Si O O Si O O O O O O O O O O Si O O O O Si O Si O Si O O O Si O O Si O Si Si O O O O O Si O O Si Si Si Si Si O O O O O O Si Si O O O Si Si Si Si O O O O O O Si Si O O O O Hf O O Hf Hf O O Hf O O O O O Hf Hf O O Hf Hf O O Hf O O O O O Hf O O O Hf Hf Hf O O Hf O O O Hf O O O O O O O O Hf O Hf Hf Hf Hf O O O O O O O O Hf Hf Hf Hf O O O O O O Ge Be Ge O O Be O O O O O Ge Ge Ge O Ge O O O", "tags": "1001111100110100100000001010110110011001000101000001100100111100111110012212212222211111122211212111212122211212122211221122112121112212122211111111111111111111111111", "positions_angstrom": [[5.437, 5.241, 10.019], [6.033, 1.217, 6.448], [3.886, 8.082, 8.764], [3.155, 4.689, 11.713], [9.028, 0.55, 13.028], [10.366, 7.406, 11.686], [0.059, 0.6, 9.503], [6.752, 4.451, 10.523], [4.447, 2.524, 8.175], [1.002, 2.716, 5.411], [2.677, 3.342, 12.451], [8.411, 10.206, 10.526], [8.086, 0.843, 8.134], [1.503, 7.727, 9.889], [3.244, 1.565, 8.704], [6.092, 9.52, 7.98], [1.825, 5.527, 11.389], [9.304, 9.105, 8.183], [6.905, 5.936, 6.177], [1.547, 9.244, 6.015], [5.449, 5.414, 8.427], [9.769, 4.477, 8.644], [0.288, 3.91, 7.544], [2.596, 6.413, 6.138], [7.904, 3.681, 16.215], [10.462, 9.365, 5.736], [1.074, 9.944, 11.728], [6.982, 0.121, 7.15], [7.947, 0.89, 16.153], [4.063, 4.425, 10.397], [2.14, 1.703, 6.026], [8.702, 4.276, 12.311], [5.871, 8.046, 11.393], [4.805, 9.402, 8.951], [7.857, 9.764, 6.082], [9.039, 3.466, 9.642], [2.325, 7.822, 12.686], [8.753, 5.523, 7.954], [1.642, 5.239, 5.54], [3.256, 2.568, 13.752], [5.622, 3.816, 6.276], [9.032, 7.354, 6.119], [8.516, 5.862, 6.39], [7.983, 0.612, 11.802], [4.952, 2.414, 6.624], [1.045, 0.873, 10.787], [9.152, 8.893, 6.548], [4.192, 6.049, 6.119], [2.104, 0.169, 5.474], [2.278, 7.878, 5.433], [9.487, 4.816, 5.529], [2.465, 1.465, 10.161], [0.518, 1.926, 11.873], [5.515, 5.344, 6.791], [2.284, 7.912, 8.515], [5.347, 9.291, 10.461], [2.138, 6.531, 7.693], [2.01, 1.713, 7.662], [9.111, 10.464, 9.095], [0.888, 8.533, 12.519], [0.8, 6.468, 10.62], [8.069, 3.618, 10.966], [3.814, 0.082, 8.542], [1.738, 9.137, 7.619], [10.484, 5.535, 9.662], [7.461, 7.917, 11.449], [5.348, 6.696, 10.667], [6.804, 2.259, 14.064], [5.857, 0.976, 13.586], [0.465, 4.179, 5.954], [3.65, 2.209, 5.677], [6.534, 0.171, 12.375], [7.295, 10.11, 23.522], [2.047, 3.098, 23.54], [7.364, 8.266, 19.455], [2.047, 10.103, 23.528], [4.49, 6.596, 23.589], [1.768, 8.419, 19.268], [5.92, 3.099, 22.048], [9.734, 3.102, 23.586], [7.294, 3.106, 23.516], [0.674, 10.104, 22.056], [9.736, 6.606, 23.58], [8.488, 6.791, 13.539], [5.732, 0.036, 14.864], [9.552, 1.416, 18.119], [3.736, 1.437, 19.215], [7.323, 4.941, 19.445], [7.866, 1.331, 19.386], [2.047, 6.606, 23.538], [4.491, 3.093, 23.584], [0.676, 3.105, 22.065], [1.668, 4.861, 19.247], [3.981, 10.479, 16.79], [10.06, 4.853, 21.77], [9.696, 3.173, 17.11], [2.083, 8.351, 21.576], [6.075, 3.244, 19.956], [6.278, 10.039, 20.023], [6.305, 1.3, 18.261], [7.331, 8.353, 21.571], [8.394, 4.7, 14.26], [10.058, 8.355, 21.764], [4.102, 5.546, 12.705], [2.086, 4.856, 21.583], [8.589, 8.354, 23.153], [3.339, 1.346, 23.161], [9.302, 10.186, 16.869], [1.095, 2.939, 19.938], [7.333, 4.861, 21.567], [4.842, 10.263, 18.578], [4.49, 10.096, 23.586], [1.117, 9.154, 17.428], [9.736, 10.104, 23.579], [8.586, 1.354, 23.15], [7.33, 1.354, 21.564], [8.858, 8.435, 16.065], [0.872, 6.677, 19.904], [10.059, 1.357, 21.766], [4.803, 1.347, 21.764], [3.27, 9.3, 14.789], [3.242, 4.044, 18.496], [4.808, 4.85, 21.773], [3.339, 8.346, 23.162], [8.424, 3.39, 18.874], [4.868, 3.038, 18.328], [8.586, 4.853, 23.153], [1.977, 0.072, 16.275], [5.921, 10.099, 22.054], [3.511, 9.203, 19.438], [5.343, 2.711, 16.443], [4.064, 6.685, 15.02], [2.083, 1.358, 21.576], [4.807, 8.347, 21.771], [1.672, 1.408, 17.677], [7.296, 6.605, 23.532], [1.049, 10.312, 19.914], [0.677, 6.604, 22.061], [5.926, 6.6, 22.058], [3.342, 4.847, 23.166], [0.032, 1.599, 13.789], [5.9, 6.638, 20.012], [0.12, 0.373, 15.478], [3.12, 6.695, 18.662], [0.394, 4.507, 17.803], [6.426, 5.061, 14.374], [4.417, 1.595, 13.184], [4.715, 5.186, 14.313], [8.626, 7.356, 12.124], [3.702, 7.915, 13.772], [9.748, 5.778, 15.38], [5.71, 5.151, 18.05], [4.497, 9.998, 15.434], [0.163, 8.519, 13.975], [3.773, 3.762, 14.743], [8.48, 9.787, 18.77], [9.89, 3.119, 14.855], [2.112, 1.641, 14.478], [1.911, 1.384, 19.487], [9.519, 7.423, 14.838], [6.881, 2.238, 15.828], [7.69, 2.099, 11.259], [4.85, 6.666, 18.528], [5.155, 8.2, 12.861], [5.724, 8.199, 18.071], [8.356, 6.596, 19.135]]}, "structure_after_r2SCAN": {"cell_angstrom": [10.5, 10.5, 29.0], "elements": "Si O O Si O O O O O O O O O O Si O O O O Si O Si O Si O O O Si O O Si O Si Si O O O O O Si O O Si Si Si Si Si O O O O O O Si Si O O O Si Si Si Si O O O O O O Si Si O O O O Hf O O Hf Hf O O Hf O O O O O Hf Hf O O Hf Hf O O Hf O O O O O Hf O O O Hf Hf Hf O O Hf O O O Hf O O O O O O O O Hf O Hf Hf Hf Hf O O O O O O O O Hf Hf Hf Hf O O O O O O Ge Be Ge O O Be O O O O O Ge Ge Ge O Ge O O O", "tags": "1001111100110100100000001010110110011001000101000001100100111100111110012212212222211111122211212111212122211212122211221122112121112212122211111111111111111111111111", "positions_angstrom": [[5.427, 5.284, 10.012], [6.033, 1.217, 6.448], [3.886, 8.082, 8.764], [3.14, 4.828, 11.715], [9.092, 0.622, 12.975], [10.35, 7.457, 11.704], [0.048, 0.602, 9.511], [6.679, 4.406, 10.506], [4.447, 2.524, 8.175], [1.002, 2.716, 5.411], [2.709, 3.467, 12.442], [8.392, 10.206, 10.52], [8.086, 0.843, 8.134], [1.476, 7.76, 9.881], [3.244, 1.565, 8.704], [6.092, 9.52, 7.98], [1.78, 5.626, 11.446], [9.304, 9.105, 8.183], [6.905, 5.936, 6.177], [1.547, 9.244, 6.015], [5.449, 5.414, 8.427], [9.769, 4.477, 8.644], [0.288, 3.91, 7.544], [2.596, 6.413, 6.138], [7.953, 3.737, 16.231], [10.462, 9.365, 5.736], [1.012, 10.002, 11.788], [6.982, 0.121, 7.15], [8.139, 0.802, 15.991], [4.004, 4.564, 10.378], [2.14, 1.703, 6.026], [8.616, 4.332, 12.279], [5.933, 8.094, 11.397], [4.805, 9.402, 8.951], [7.857, 9.764, 6.082], [9.021, 3.481, 9.632], [2.335, 7.951, 12.69], [8.753, 5.523, 7.954], [1.642, 5.239, 5.54], [3.343, 2.803, 13.766], [5.622, 3.816, 6.276], [9.032, 7.354, 6.119], [8.516, 5.862, 6.39], [8.007, 0.644, 11.784], [4.952, 2.414, 6.624], [1.044, 0.894, 10.778], [9.152, 8.893, 6.548], [4.192, 6.049, 6.119], [2.104, 0.169, 5.474], [2.278, 7.878, 5.433], [9.487, 4.816, 5.529], [2.477, 1.452, 10.163], [0.557, 2.02, 11.807], [5.515, 5.344, 6.791], [2.284, 7.912, 8.515], [5.387, 9.32, 10.454], [2.138, 6.531, 7.693], [2.01, 1.713, 7.662], [9.104, 10.462, 9.093], [0.852, 8.574, 12.578], [0.757, 6.519, 10.621], [8.033, 3.639, 10.935], [3.814, 0.082, 8.542], [1.738, 9.137, 7.619], [10.485, 5.54, 9.669], [7.515, 7.967, 11.56], [5.45, 6.742, 10.655], [7.073, 2.466, 14.113], [6.03, 1.27, 13.606], [0.465, 4.179, 5.954], [3.65, 2.209, 5.677], [6.56, 0.306, 12.428], [7.72, 10.645, 23.338], [2.473, 3.634, 23.356], [7.765, 8.778, 19.286], [2.473, 10.639, 23.344], [4.916, 7.131, 23.405], [2.214, 8.924, 19.127], [6.345, 3.634, 21.864], [10.16, 3.638, 23.402], [7.72, 3.642, 23.332], [1.1, 10.64, 21.872], [10.162, 7.141, 23.396], [8.569, 6.753, 13.64], [5.88, 0.361, 14.912], [9.78, 1.906, 17.707], [4.139, 1.999, 19.007], [7.721, 5.439, 19.275], [8.333, 1.839, 19.181], [2.472, 7.141, 23.354], [4.916, 3.629, 23.4], [1.102, 3.64, 21.881], [2.036, 5.381, 19.027], [4.153, 10.594, 16.737], [10.485, 5.389, 21.586], [9.948, 3.784, 16.884], [2.509, 8.887, 21.392], [6.462, 3.756, 19.742], [6.692, 10.606, 19.809], [6.811, 1.83, 17.968], [7.757, 8.888, 21.387], [8.223, 4.655, 14.246], [10.483, 8.89, 21.58], [4.1, 5.69, 12.688], [2.512, 5.392, 21.399], [9.015, 8.889, 22.969], [3.764, 1.882, 22.977], [9.635, 10.385, 16.771], [1.514, 3.465, 19.746], [7.758, 5.397, 21.383], [5.193, 10.793, 18.421], [4.916, 10.632, 23.402], [1.354, 9.582, 17.363], [10.162, 10.639, 23.395], [9.012, 1.889, 22.966], [7.756, 1.89, 21.38], [9.068, 8.522, 16.228], [1.299, 7.2, 19.735], [10.484, 1.892, 21.582], [5.229, 1.882, 21.581], [3.43, 9.59, 14.649], [3.639, 4.625, 18.274], [5.234, 5.385, 21.589], [3.764, 8.881, 22.978], [8.91, 3.92, 18.801], [5.227, 3.6, 18.087], [9.012, 5.389, 22.969], [2.231, 0.459, 16.145], [6.346, 10.635, 21.87], [3.948, 9.774, 19.386], [5.403, 2.81, 16.289], [4.028, 6.92, 15.008], [2.508, 1.894, 21.392], [5.232, 8.883, 21.587], [2.018, 1.842, 17.506], [7.722, 7.14, 23.348], [1.473, 10.842, 19.75], [1.103, 7.14, 21.877], [6.351, 7.135, 21.875], [3.768, 5.382, 22.982], [0.078, 1.718, 13.713], [6.282, 7.144, 19.826], [0.362, 0.427, 15.271], [3.551, 7.277, 18.456], [0.82, 5.005, 17.584], [6.34, 5.231, 14.407], [4.621, 1.969, 13.24], [4.641, 5.404, 14.331], [8.668, 7.361, 12.226], [3.726, 8.126, 13.729], [9.495, 5.728, 15.648], [6.13, 5.679, 17.821], [4.669, 10.169, 15.372], [0.163, 8.427, 14.043], [3.669, 4.026, 14.801], [8.98, 10.283, 18.765], [9.991, 3.282, 14.758], [2.22, 1.829, 14.424], [2.309, 1.904, 19.29], [9.513, 7.393, 15.003], [7.04, 2.186, 15.96], [7.7, 2.112, 11.214], [5.277, 7.195, 18.315], [5.205, 8.279, 12.849], [6.145, 8.729, 17.889], [8.753, 7.102, 19.05]]}, "run_times": ["melt and quench of 2 cells with the learned potential PET-MAD, 64 runs (166 atoms): 2,776 to 7,722 s each on 4 vCPUs (AMD EPYC, Intel Xeon).", "r²SCAN relaxation, 128 runs (166 atoms): 108 to 814 s each on 16 vCPUs (AMD EPYC, Intel Xeon).", "HSE06 single point, 4 runs (166 atoms): 473 to 689 s each on 16 vCPUs (AMD EPYC)."]}